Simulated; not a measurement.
{"formula": "La3Zn4In2", "space_group": "C2/m", "property": "Bader charges", "method": {"name": "r²SCAN, with Bader's analysis of the density", "program": "our DFT code", "known_error": "In our tests on over 100 crystals, our DFT code's and VASP's mean charges of an element differed by 0.01 e in the median, and by about 0.3 e at most, in perchlorates, where our DFT code's match a calculation with all the electrons."}, "notes": ["Sites are numbered by element in the order of the structure's list, and are given only where an element's atoms differ by 0.05 e or more.", "A Bader charge is not an oxidation state: in a salt it's usually smaller, and in an alloy it also counts how the atoms share the space.", "Our own script averages the atoms' charges, and gives any maximum of the density on a bond between two like atoms of a non-metal or metalloid to those atoms.", "Electrons between the atoms, as in an electride, count as an atom's unless the density has a maximum there."], "caution": "The crystal's structure or ground state is in some doubt; see the notes after the results.", "values": {"mean_charges_e": {"La": 1.37, "Zn": -0.59, "In": -0.88}, "charges_of_unlike_sites_e": {"Zn1": -0.54, "Zn2": -0.64}, "mean_basin_volumes_Å3": {"La": 24.6, "Zn": 22.8, "In": 29.9}}, "structure": {"cell": {"a": 11.266, "b": 4.71, "c": 9.055, "beta": 110.76}, "sites": [["La", "2a", 0, 0, 0], ["La", "4i", 0.3396, 0, 0.3244], ["Zn", "4i", 0.0736, 0, 0.4157], ["Zn", "4i", 0.2805, 0, 0.9552], ["In", "4i", 0.3758, 0, 0.7119]], "relaxed_in": "r²SCAN", "starting_structure": "a calculated one from the Alexandria database"}, "ground_state": {"method": "r²SCAN", "program": "our DFT code", "energy_above_hull_meV_per_atom": 37, "magnetic_order": "ferromagnetic", "kind_of_order_is_decided_in_this_method": false}, "notes_on_the_results": {"notes": ["The remaining notes are on the crystal's structure and ground state.", "The magnetic order is undecided, since the lowest states are too close to rank with confidence. DFT often gives a metal weak moments that the real one lacks, so this one's may not be real."]}, "run_times": {"this_property": ["Our DFT code, r²SCAN single point with Bader charges (9 atoms, 576 k-points, spin-polarised): 85 s on 16 vCPUs (AMD EPYC)."]}}